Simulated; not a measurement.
{"formula": "SrYGa2", "space_group": "P4/mmm", "property": "electric field gradients and quadrupole couplings", "method": {"name": "r²SCAN", "program": "dft", "known_error": "In our tests on 74 crystals, 83 quadrupole couplings of various elements lay typically 10% from the measured ones, and within 25% four times in five, though small ones can be far off."}, "notes": ["The gradients are for atoms at rest. Vzz is the tensor's principal value of largest size. A coupling is the size of eQVzz/h, for the isotope's tabulated quadrupole moment Q (Stone, IAEA, INDC(NDS)-0833, 2021)."], "caution": "Some of these results are doubtful; see the notes after them.", "structure": {"cell": {"a": 3.764, "c": 7.273}, "sites": [["Sr", "1a", 0, 0, 0], ["Y", "1b", 0, 0, 0.5], ["Ga", "2h", 0.5, 0.5, 0.291]], "relaxed_in": "r²SCAN", "starting_structure": "a calculated one from the Alexandria database"}, "values": {"sites": {"Sr": {"Vzz_1e21_V_per_m2": -2.62, "asymmetry": 0.0, "isotope": "87Sr", "quadrupole_coupling_size_MHz": 19.3, "highest_NQR_line_MHz": 3.22}, "Y": {"Vzz_1e21_V_per_m2": 7.52, "asymmetry": 0.0}, "Ga": {"Vzz_1e21_V_per_m2": 1.42, "asymmetry": 0.0, "Vzz_axis": "along c (towards a neighbouring Ga)", "isotope": "69Ga", "quadrupole_coupling_size_MHz": 5.86, "highest_NQR_line_MHz": 2.93}}}, "ground_state": {"method": "r²SCAN", "program": "dft", "energy_above_hull_meV_per_atom": 101, "magnetic_order": "none"}, "notes_on_the_results": {"notes": ["By Löwdin's projections, Ga's p orbital along the axis of Vzz holds 0.71 electrons, and the two across it 0.77 each on average. These counts move charge from anions to cations, so they compare only between sites with like neighbours, and to about 0.03 electron. In our tests an imbalance of under 0.2 electron followed the gradient poorly.", "At Sr and Y, a coarser mesh of k-points may change the gradient by up to a quarter, or by 0.04 × 10²¹ V/m² where it is small."]}, "run_times": {"this_property": ["r²SCAN single point with electric field gradients (4 atoms, 9,702 k-points): 13 s on 16 vCPUs (AMD EPYC).", "r²SCAN single point with electric field gradients (4 atoms, 3,872 k-points): 25 s on 4 vCPUs (AMD EPYC).", "r²SCAN single point (4 atoms, 1,944 k-points): 16 s on 4 vCPUs (AMD EPYC).", "Together these used 6.2 vCPU-minutes."]}}